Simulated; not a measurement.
{"step": "SiHCl3* → SiCl3* + H*", "covered_by": "Cl*, 10 in the cell, or 8.1 a nm²", "face": "tetragonal MoSi₂(112)", "about": "Part of a network of reactions for the thermal atomic layer deposition of MoSi2 on itself. The slab was cut from the crystal at rev-vdW-DF2's lattice (a = 3.215, c = 7.867 Å), and is 8.3 Å thick, with its lowest 57% of atoms held and Si outermost. In rev-vdW-DF2 it had the lowest surface energy of 19 endings of 9 low-index faces that aren't polar, each in its smallest cell, at chemical potentials midway between those of the film's equilibria with its two neighbouring solids. In rev-vdW-DF2's tests of this slab with Cl, CO and an adatom, a finer k-mesh than the energies' moved an energy of adsorption by up to 0.02 eV (1.8%), a wider cell (where the site was the same) by 0.03 eV (2.3%), and more held layers by 0.09 eV (7.4%), where the percentages are of those energies' mean size. Its outer atoms shift off their symmetric places, in patterns that lie within 0.02 eV a cell of one another. The film is taken to be this form of the crystal, though it may grow in another, or be amorphous.", "method": "Plane-wave PAW DFT in our DFT code. rev-vdW-DF2 made the structures and vibrations, from starts that learned potentials proposed, and r²SCAN+rVV10, optB88-vdW and RPBE are single points on those structures. optB88-vdW is close kin to rev-vdW-DF2, so their agreement shows little. RPBE has no dispersion, so it binds large fragments too weakly, to the slab and to each other. A star marks what is adsorbed. Energies are electronic, with no zero-point energy unless they say so. PET-MAD ran with D3 dispersion. The slab is Mo24Si60, with its lowest 48 atoms held, in a cell of 1.24 nm² by 27.5 Å, with a dipole correction. Its k-mesh is 2×2 shifted for structures and 3×3 for energies, which are extrapolated from a Gaussian smearing of 0.2 eV. Each energy had a search for lower electronic states. rev-vdW-DF2's also tested for a magnet, and the other methods have spin only where it found one. In a bond or a structure the slab's atoms are marked (s) and the layer's (l), and z is from the slab's highest atom under the layer alone. Atoms count as bonded within 1.22 times the sum of their covalent radii plus 0.1 Å, and hollows of different stacking aren't told apart. Wavenumbers are with the slab held still, so by the reduced mass the stretch of a bond to one of its atoms is too low, by up to about half where that atom is much the lighter. The layer is held still too, so the stretch of a heavy atom's bond to one of its light atoms can be several times too low. The layer's copies are spectators, and whatever the equation names is added to them. Every structure has that same count, which stay whole on the slab but are arranged anew, and its energy is taken against the layer alone, as its own search arranged it, which needn't be the lowest way. What is added can squeeze the spectators into the rest of a small cell, which can cost more than on a wide face at this coverage. Only a metal atom that is added, bare or in a complex, may bond to spectators, and not if one of its ligands is their like. Any other bond to one counts as another species, and so as another step. Whether such a layer would form, or last at a process's temperature, isn't tested here. Each reactant and product is at its lowest found, in a cell of its own with the whole layer. But SiHCl3* was sought by landing the free molecule, so a lower form may lie behind a barrier. A path may pass through such a form, and the values still count from the given one.", "the_layer_alone_in_rev-vdW-DF2": {"copies_by_their_bonds": {"Cl to 1 Si": 7, "Cl to 1 Mo and 1 Si": 3}, "it_rebuilds_the_face": "It moves atoms of the slab by up to about 1.3 Å."}, "search": "The learned potential PET-MAD began 18 scans and 40 guesses with the bonds half made, tried tops in 112 further arrangements of the spectators, and refined the lowest. DFT tried 3 of its lowest paths, and a lower one may exist. Moves between sites, of the spectators too, are taken to be faster than the step.", "known_errors": ["Against 15 barriers of small molecules on Ru, Rh, Ir and NiAl, derived from measurements (three are those of functionals that match molecular beams, one of them RPBE), the mean absolute error was 0.41 eV (46% of the mean size) in rev-vdW-DF2, 0.50 (55%) in r²SCAN+rVV10, 0.35 (39%) in optB88-vdW and 0.16 (18%) in RPBE. On average rev-vdW-DF2 put the 7 from the gas 0.56 eV (77%) too low, the 5 splittings on the surface 0.29 eV (31%) too low and the 3 recombinations 0.28 eV (22%) too high. In rev-vdW-DF2, 29 differences between them of over 0.2 eV (0.87 on average) were 58% off, and 86% had the right sign. So rev-vdW-DF2 missed our pass mark (0.2 eV and 25%, with differences under 50% off and 85% right in sign). RPBE met it. Trends between faces are barely tested. No measured case had a halogen, a precursor or a large ligand, or was on Mo or a silicide.", "That check is of clean faces. Among spectators only two values were checked, water's binding among O on Ru and CO's barrier to burning among O on Rh (with 0.44 of a layer, against the measured 0.5), and the mean absolute error was 0.18 eV (20% of the mean size) in rev-vdW-DF2, 0.33 (37%) in r²SCAN+rVV10, 0.18 (21%) in optB88-vdW and 0.27 (30%) in RPBE. These are too few for a pass.", "A lower arrangement may exist. A fragment that is no step's reactant has seldom had such a start.", "Of 161 random states and tops on covered faces, a search twice as long from another seed found one lower by over 0.1 eV for 29 (18%), by 1.12 eV at most, and only a higher one for 25. It found one for 1 of the 2 that had none.", "In 14 random cases with no spin in the narrower cells, VASP's r²SCAN+rVV10 gave the saddles' heights over their two ends within 0.008 eV of this program's on average (1.0% of their mean size), and 0.04 eV at worst."], "outcome": "The top is a saddle that was converged on DFT's forces, with a negative curvature along its mode. DFT relaxations from its two sides gave the structures before and after it. Those could stop at 0.05 eV/Å, so either may be a shelf and no true minimum.", "top_above_the_reactants_eV": {"covered": {"rev-vdW-DF2": 2.31, "r²SCAN+rVV10": 2.48, "optB88-vdW": 2.49, "RPBE": 3.35, "range": "1.04 eV, 39% of their mean size (0.18 eV without RPBE)"}, "clean": {"rev-vdW-DF2": 0.5, "r²SCAN+rVV10": 0.59, "optB88-vdW": 0.55, "RPBE": 0.67}}, "top_above_the_free_molecule_eV": {"covered": {"rev-vdW-DF2": 1.91, "r²SCAN+rVV10": 2.06, "optB88-vdW": 1.95, "RPBE": 3.63, "range": "1.72 eV, 72% of their mean size (0.15 eV without RPBE)", "signs": "agree"}, "clean": {"rev-vdW-DF2": 0.1, "r²SCAN+rVV10": 0.18, "optB88-vdW": 0.05, "RPBE": 0.9}}, "rise_of_the_top_from_the_clean_face_eV": {"rev-vdW-DF2": 1.81, "r²SCAN+rVV10": 1.88, "optB88-vdW": 1.9, "RPBE": 2.73, "range": "0.92 eV, 44% of their mean size (0.09 eV without RPBE)", "signs": "agree"}, "rates": {"about": "By transition-state theory, at kT/h over the highest in free energy of the top and the two sides, with no tunnelling, diffusion or count of equivalent paths. Where two fragments meet, a constant is per site, and is to be multiplied by both coverages. The adsorbate's atoms vibrate harmonically on a rigid slab, with imaginary modes and those under 50 cm⁻¹ raised to that, which understates the entropy of what is loosely bound. They leave out the layer's own vibrations and the entropy of its arrangements. The products apart have no energy here, so no rise to them is counted.", "°C": [200, 300, 400], "forward": {"rev-vdW-DF2_zero_point_change_to_the_top_eV": -0.09, "rev-vdW-DF2_prefactor_over_the_top_at_300_°C_per_s": "7.2e+11", "log10_rate_constant_per_s": {"rev-vdW-DF2": [-11.8, -7.6, -4.7], "r²SCAN+rVV10": [-13.6, -9.1, -6.0], "optB88-vdW": [-13.8, -9.3, -6.1], "RPBE": [-22.9, -16.8, -12.5], "range": [11.1, 9.2, 7.8], "range_without_RPBE": [2.0, 1.7, 1.4]}}, "from_the_gas": {"about": "Of an ideal gas that is trapped at every collision, and then either leaves or takes this step, on 15 sites a nm². It assumes a free way to where the path begins, which may be a ready hole in the layer, so the real chance may be orders of magnitude lower.", "collisions_per_site_and_s_at_10_Pa": [6900.0, 6300.0, 5800.0], "log10_chance_per_collision_if_the_way_in_is_free": {"rev-vdW-DF2": [-24.3, -20.7, -18.1], "r²SCAN+rVV10": [-25.8, -21.9, -19.1], "optB88-vdW": [-24.6, -20.9, -18.3], "RPBE": [-42.6, -35.8, -30.9], "range": [18.3, 15.1, 12.8], "range_without_RPBE": [1.5, 1.2, 1.0]}}}, "in_rev-vdW-DF2": {"apart": {"SiHCl3*": "it lies clear of the slab", "H*": "H to 1 Mo and 1 Si"}, "along_the_path": {"before": {"eV_against_the_top_on_the_structures_mesh": -1.11, "parting_Si2–H3_Å": 1.5, "bonded": "no bond to the slab"}, "top": {"eV_against_the_top_on_the_structures_mesh": 0.0, "parting_Si2–H3_Å": 1.77, "bonded": "Si to 1 Si; H to 1 Si"}, "after": {"eV_against_the_top_on_the_structures_mesh": -1.12, "parting_Si2–H3_Å": 3.54, "bonded": "Si to 1 Si; H to 1 Si"}}, "at_the_top": {"bonds_to_the_slab_Å": {"Si2–Si(s)": [2.69], "H3–Si(s)": [1.71]}, "own_bonds_Å": {"Cl1–Si2": 2.04, "Si2–H3": 1.77, "Si2–Cl4": 2.05, "Si2–Cl5": 2.06}, "bader_charge_e": -0.26, "bader_charges_e": {"Cl1": -0.7, "Si2": 2.37, "H3": -0.53, "Cl4": -0.71, "Cl5": -0.69}, "work_function_eV": {"the_layer_alone": 5.7, "with_it": 5.45}, "wavenumbers_cm-1": "614i 40 71 72 88 107 125 176 183 286 480 540 565 834 1212", "to_the_nearest_spectators_Å": ["H3–Cl(l) 2.43", "Cl5–Cl(l) 3.26", "Cl4–Cl(l) 3.33"], "structure_Å": "Cl1 0.00 0.00 3.22; Si2 0.56 1.46 1.90; H3 0.77 0.52 0.41; Cl4 2.59 1.75 2.02; Cl5 -0.36 3.18 2.56; Si(s) -0.02 1.53 -0.73; Cl(l) -0.84 -1.31 0.33; Cl(l) 1.33 4.58 0.16; Cl(l) 4.37 4.53 1.59"}}, "notes": ["The two faces' tops are bound in unlike ways, so their difference includes a change of path.", "In RPBE the reactant lies above the free molecule at this structure, so barriers and rates from that state mean little there."], "notes_on_the_results": {"doubts": ["SiHCl3*, with the layer, moves an atom of the slab by about 1.36 Å, so it doesn't simply lie on the face as that was cut.", "H*, with the layer, moves an atom of the slab by about 1.33 Å, so it doesn't simply lie on the face as that was cut.", "The top, with the layer, moves an atom of the slab by about 0.97 Å, so it doesn't simply lie on the face as that was cut."]}, "run_times": ["a search for a fragment's layers with the learned potential PET-MAD (102 atoms): 1,778 s on 16 vCPUs (AMD EPYC).", "anneals by molecular dynamics, and relaxations with a learned potential, and not DFT (94 atoms): 93 s on one shared H100.", "relaxations with a learned potential, and not DFT (94 atoms): 1 s on one shared H100.", "rev-vdW-DF2 relaxation of a slab in our DFT code, 5 runs (94 atoms): 45 to 195 s each on 16 vCPUs (AMD EPYC, Intel Xeon).", "rev-vdW-DF2 single point on a slab in our DFT code, with a search for lower electronic states, 4 runs (94 to 99 atoms): 84 to 444 s each on 16 vCPUs (AMD EPYC, Intel Xeon).", "a search for a fragment's poses with the learned potential PET-MAD (89 atoms): 430 s on 16 vCPUs (AMD EPYC).", "a search for a step's saddles with the learned potential PET-MAD, 2 runs (89 to 99 atoms): 1,143 to 2,236 s each on 16 vCPUs (AMD EPYC, Intel Xeon).", "a search for a fragment's poses among spectators with the learned potential PET-MAD (99 atoms): 788 s on 16 vCPUs (Intel Xeon).", "rev-vdW-DF2 search for a saddle and its ends in our DFT code, with the learned potential PET-MAD choosing the steps (99 atoms): 1,375 s on 16 vCPUs (AMD EPYC).", "r²SCAN+rVV10 single point on a slab in our DFT code, with a search for lower electronic states, 2 runs (94 to 99 atoms): 166 to 399 s each on 16 vCPUs (Intel Xeon).", "optB88-vdW single point on a slab in our DFT code, with a search for lower electronic states, 2 runs (94 to 99 atoms): 44 to 60 s each on 16 vCPUs (Intel Xeon).", "RPBE single point on a slab in our DFT code, with a search for lower electronic states, 2 runs (94 to 99 atoms): 41 to 65 s each on 16 vCPUs (AMD EPYC, Intel Xeon).", "rev-vdW-DF2 force constants of an adsorbate by finite differences in our DFT code (99 atoms): 732 s on 16 vCPUs (Intel Xeon)."]}